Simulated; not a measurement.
{"film": "amorphous In₂O₃", "defect": "one F in place of an O", "method": "Plane-wave PAW DFT in our DFT code, at the one k-point (¼, ¼, ¼) and at the film's own fixed lattice. r²SCAN found the structures, with the middle of a smooth cutoff at 330 eV in the searches and then at 540 eV. HSE06, DD-PBE0 and HISS are single points at those structures, at 510 eV. DD-PBE0 has 1/ε∞ = 0.243 of exact exchange, by the film's calculated ε∞, and HISS is a double range-separated hybrid. An even number of electrons was relaxed without spin, and then tested for a lower magnetic state in r²SCAN, but not in the hybrids. \"HSE06, relaxed\" is no single point, but has each structure converged again in HSE06. At each charge DFT relaxed starting structures about the site. Where a first round of those gave a form of the wanted sort, with an even number of electrons, a learned potential proposed more. The lowest form of that sort was taken, which needn't be the lowest in the cell. Where hops were searched, it then settled, step by step, into any lower minimum that it reaches with its charge kept, either over less than 0.2 eV or, if that minimum is no hop away, by a way no higher than its lowest hop. The film wasn't annealed about it. At +1 it's the ion F⁻ at the chosen O's site, or within 2.5 Å of it. At −1, r²SCAN searched for a form that traps two further electrons on metals, of which one lies within 4.2 Å of that site or of the ion. Where there is none, or the level (+1/−1) lies over the conduction edge, it's a shallow donor as far as this search shows, and any such trap is at most metastable. Its starts had the ion at or beside its site, so that form and level are for an ion that has had no time to diffuse away. Parting into a neutral vacancy and a distant ion is often lower, and is estimated apart, where both were calculated. That adds the vacancy's formation energy to that of the added ion that is its cell's lowest in r²SCAN, with no interaction or barrier. Charge 0 wasn't searched, since all three traps of one electron that we tested gave it to the band in a larger cell. A formation energy has the Fermi level at the same method's conduction edge, counts F from ½F₂ and O from ½O₂ at rest, and has Kumagai and Oba's correction for a charge's images. A level (q/q′) is the Fermi level at which those charges' lowest forms tie. Unless they say otherwise, levels are counted from the same method's conduction edge in the perfect cell, with its atoms at rest, so a positive one is in the band. The valence edge is that cell's highest filled level, and a level under it means that the holes would rather be in the band. Two charges' forms may lie at different places, and what is calculated from both then includes the energy of that move. A site that has no such form, as one that traps nothing, has no value. Two sites that lead to one form count once. Each quantity is over the sites that have it in all the methods shown, if there are at least four, and a method that lacks over a fifth of its sites isn't shown. Any groups are by the metals about the defect's anion, or for a level or a filling about the O that was taken out.", "film's_making": "The film is modelled by 7 cubic, periodic and stoichiometric cells of 180 atoms, with no surface and no hydrogen of their own. A learned potential cooled each from a melt, at 30 K/ps from 1,900 to 700 K, at no pressure. Most compositions were cooled more slowly, but those like this one then tend to crystallise. 5 more of this film's cells were dropped for beginning to crystallise. r²SCAN relaxed the cells to zero pressure, though a cube keeps a shear stress of about 1 GPa, and aged them: it put a vacancy (neutral, and +2) or a proton at each O, or a hydride beside each metal atom, relaxed, undid that and relaxed again, and kept any form that was over 0.04 eV lower with no O–O or metal–metal bond. A wider search can still find lower ones. A sputtered or ALD film isn't made so, and its structure may differ.", "known_errors": {"levels": "At 30 sites of ten such defects in three compositions, r²SCAN's search was repeated with up to twice the starts and other random shakes. Of their 55 forms, 51 kept their energy within 0.05 eV. The other four differed by 0.3 to 0.5 eV (20 to 35% of r²SCAN's mean gap), two each way, so a search can miss a lower form. The two that fell were among the five traps beside F or Cl, so the level (+1/−1) may well be too high, there by 0.15 eV. In cells four times as large, relaxed again in r²SCAN at the lower cutoff and with no new search, 55 formation energies moved by 0.13 eV, and 39 levels by 0.12 (root mean squares; both about 9% of that gap). Those of charged added O, of two holes and of two trapped electrons moved by up to 0.5. At the same structures, 16 r²SCAN levels differed in VASP by 0.04 eV, and 47 formation energies by 0.08 (root mean squares; 3 and 6% of that gap). From each method's conduction edge, 27 two-electron levels of added O, and of N, F or Cl in an O's place, lay on average 0.60 eV higher in r²SCAN than in the RPA with G₀W₀'s edge, and 0.42 higher in HSE06 (20 and 14% of G₀W₀'s gap). DD-PBE0's and HISS's differed from the RPA's by 2 and 4% of it (root mean squares)."}, "lab_check": {"levels": "No energy or level of this defect in an amorphous film was compared with a measurement, so those and their trends with composition are unchecked. In crystals, the enthalpies of making ZnF₂ and GaF₃ from their metals' oxides and F₂, with O₂ given off, were compared with measured ones, at 298 K and with r²SCAN's harmonic modes. HSE06's were 2.5% off (0.05 eV for each F; a root mean square), within our bar of 0.2 eV, r²SCAN's and DD-PBE0's 3%, and HISS's 6%. In crystalline In₂O₃ and ZnO, r²SCAN's search found no form that traps further electrons. That agrees with measured films of In₂O₃ and (Mg,Zn)O, in which F is a shallow donor, though most of their F gives no carrier. HSE06's gap of amorphous InGaZnO₄ is 21% under measured ones, and DD-PBE0's and HISS's are 8 to 9% over."}, "density_g/cm³": 6.77, "sites": "14 in 7 cells, each an O that was chosen at random, apart from its cell's others", "of_which_are_in_a_lower_form_of_their_cell,_to_which_the_defect_led,_and_needn't_be_typical": 2, "of_which_had_their_hops_searched,_and_so_could_settle_lower": 14, "mean_gap_eV": {"r²SCAN": 1.03}, "sites_with_a_form_from_r²SCAN's_search,_by_charge": {"+1": 14, "−1": 9}, "sites_with_no_trap_for_further_electrons_at_the_defect_in_r²SCAN,_which_alone_searched_them": 5, "sites_with_both_even_charges,_by_the_stablest_at_the_conduction_edge": {"r²SCAN": {"+1": 9}}, "the level (+1/−1) from the conduction edge, in eV": {"sites": 9, "mean": {"r²SCAN": 1.42}, "standard_deviation": {"r²SCAN": 0.38}, "least": {"r²SCAN": 0.67}, "most": {"r²SCAN": 1.97}, "note": "It leaves out the 5 at which r²SCAN found no trap. At 9 of the 9 the trap is shallow in r²SCAN, and a larger cell may not hold it."}, "the formation energy at charge +1, in eV": {"sites": 14, "mean": {"r²SCAN": -1.81}, "standard_deviation": {"r²SCAN": 0.3}, "least": {"r²SCAN": -2.33}, "most": {"r²SCAN": -1.39}, "note": "At 5 of the 14 sites r²SCAN found no trap for further electrons at the defect."}, "the formation energy at charge −1, in eV": {"sites": 9, "mean": {"r²SCAN": 1.05}, "standard_deviation": {"r²SCAN": 0.77}, "least": {"r²SCAN": -0.04}, "most": {"r²SCAN": 2.42}, "note": "Those that have it needn't be typical. At 5 of the 14 sites r²SCAN found no trap for further electrons at the defect. At 9 of the 9 the trap is shallow in r²SCAN, and a larger cell may not hold it."}, "the Fermi level at which the ion at charge +1 would take two electrons and part into a neutral vacancy and a distant ion, from the conduction edge, in eV": {"sites": 8, "mean": {"r²SCAN": 1.13}, "standard_deviation": {"r²SCAN": 0.17}, "least": {"r²SCAN": 0.89}, "most": {"r²SCAN": 1.36}, "note": "Those that have it needn't be typical. At 5 of the 8 the vacancy is shallow in r²SCAN."}, "the energy of filling the same site's vacancy from ½F₂, from charge 0 to +1, with electrons at the conduction edge, in eV": {"sites": 7, "mean": {"r²SCAN": -5.34}, "standard_deviation": {"r²SCAN": 0.23}, "least": {"r²SCAN": -5.69}, "most": {"r²SCAN": -5.09}, "note": "Those that have it needn't be typical."}, "the energy of filling the same site's vacancy from ½F₂, from charge +2 to +1, with electrons at the conduction edge, in eV": {"sites": 10, "mean": {"r²SCAN": -4.1}, "standard_deviation": {"r²SCAN": 0.52}, "least": {"r²SCAN": -4.75}, "most": {"r²SCAN": -3.27}, "note": "Those that have it needn't be typical."}}